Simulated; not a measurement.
{"formula": "Lu6UO12", "space_group": "R-3", "property": "dielectric response", "method": {"name": "r²SCAN perturbation theory, at 0 K", "program": "dft", "known_error": "In our tests against measurements, in r²SCAN, electronic permittivities under 5, in transition metals' compounds, were typically 10% off (4 crystals), and static ones under 20 were 4% off (85, mostly measured at room temperature), but no tested crystal had Pa or a heavier actinide."}, "notes": ["The indices and the reflectance, at normal incidence, hold well below the gap and above the vibrations, and the polarisability is by Clausius and Mossotti's relation. A single permittivity is a mean over directions, and the single index and the reflectance follow from the mean electronic permittivity. The principal indices are listed lowest first, and the birefringence is their spread.", "Tensors have x along a and y in the plane of a and b, and a Born tensor is that of the atom at its site's listed position, with a row for each direction of the field. An element's sites are numbered in the structure's order.", "The listed frequencies are harmonic, at Γ and transverse, with each degenerate set given once. Stability away from Γ wasn't calculated.", "The values leave out spin–orbit coupling.", "The remaining notes are on the crystal's structure and ground state.", "Where empty 5f levels set the gap, that in r²SCAN can be far narrower than a hybrid functional's, and we haven't tested it against measurement.", "With spin–orbit coupling a gap in r²SCAN is usually too narrow, so it needn't be nearer the real one than the gap without."], "structure": {"cell": {"a": 9.786, "c": 9.169}, "sites": [["Lu", "18f", 0.0348, 0.2495, 0.6399], ["U", "3a", 0, 0, 0], ["O", "18f", 0.0281, 0.2178, 0.3955], ["O", "18f", 0.0312, 0.1966, 0.884]], "relaxed_in": "r²SCAN", "starting_structure": "a calculated one from the Materials Project"}, "values": {"static_permittivity": 15.4, "electronic_permittivity": 4.32, "ionic_permittivity": 11.0, "refractive_index": 2.08, "principal_refractive_indices": [2.046, 2.096, 2.096], "birefringence": 0.05, "reflectance_below_the_gap": 0.123, "electronic_polarisability_Å3_per_formula_unit": 31.8, "static_permittivity_tensor": [[15.8, 0, 0], [0, 15.8, 0], [0, 0, 14.6]], "electronic_permittivity_tensor": [[4.39, 0, 0], [0, 4.39, 0], [0, 0, 4.18]], "born_charges_e": [{"site": "Lu", "mean": 3.79, "tensor": [[3.87, 0.31, -0.33], [0.2, 3.72, -0.26], [-0.43, 0.22, 3.78]]}, {"site": "U", "mean": 5.85, "tensor": [[6.37, -0.21, 0], [0.21, 6.37, 0], [0, 0, 4.81]]}, {"site": "O1", "mean": -2.48, "tensor": [[-2.71, -0.3, -0.11], [-0.21, -2.46, 0.17], [-0.02, -0.05, -2.27]]}, {"site": "O2", "mean": -2.28, "tensor": [[-1.81, 0.77, -0.33], [0.72, -2.73, 0.91], [-0.36, 0.9, -2.31]]}], "infrared_active_frequencies_cm-1": [96, 101, 127, 138, 165, 178, 236, 245, 330, 344, 370, 375, 408, 415, 512, 533, 579, 585], "permittivity_that_each_adds": [0.2, 1.44, 0.19, 1.22, 0.31, 0.05, 1.4, 0.11, 0.77, 2.75, 0.59, 0.41, 0.13, 0.89, 0.05, 0.25, 0.21, 0.1], "other_optical_frequencies_cm-1": [85, 110, 118, 120, 151, 184, 254, 264, 321, 350, 387, 390, 403, 470, 512, 522, 632, 734], "highest_polar_longitudinal_frequency_cm-1": 667}, "ground_state": {"method": "r²SCAN", "program": "dft", "energy_above_hull_meV_per_atom": 0, "magnetic_order": "none"}, "notes_on_the_results": {"notes": ["Of the 11.0 that the ions add to the mean permittivity, 2.75 comes from the vibration at 344 cm⁻¹ (kinetic energy 92% O), 1.44 from that at 101 cm⁻¹ (63% Lu, 24% U and 13% O) and 1.40 from that at 236 cm⁻¹ (85% O and 15% Lu). The lowest vibration that adds 0.1 or more is at 96 cm⁻¹ (94% Lu), and adds 0.20. The polar vibrations' mean frequency, weighted by what each adds and taken over inverse squares, is 185 cm⁻¹.", "The lowest optical vibration's kinetic energy is 93% Lu, and the highest one's 100% O.", "The structure's symmetry forbids piezoelectricity."]}, "run_times": {"this_property": ["r²SCAN DFPT Γ-point phonons, permittivity and Born charges with their ground state (19 atoms, 81 k-points, 200-point k-mesh for the field's response in a reduced basis): 3.6 min on one H100 GPU."]}}